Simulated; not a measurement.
{"formula": "Ca3Rh2As3", "space_group": "Cmcm", "property": "orbital make-up of the electronic states", "method": {"name": "r²SCAN, with Löwdin's projections of the states", "program": "our DFT code", "known_error": "In our tests on 61 crystals, our DFT code and VASP agreed within 0.05 eV on a centre and 1 point on a share nine times in ten, but another choice of orbitals often changes a share by 10 to 60% of itself, and typically moves a centre by 0.1 eV, or by 0.3 for an early metal's d and 0.7 for a metal's p."}, "notes": ["Our DFT code projects the states on free atoms' orbitals, made orthogonal by Löwdin's method, and our own script averages over energy, so counts and shares are approximate.", "A shell's centre is the mean energy of the middle 80% of its filled states, over all its element's atoms, and its marks are the means around their 10% and 90% points. Its count includes its share of the bonds, so a formally empty shell has one too.", "Energies are from the Fermi level, and states are counted down to −12 eV, or −17 for As 4s and As 4p. A shell may have gaps between its marks, so its centre is a mean and needn't be a level. Weight in a distant band can pull a mark far out, and the centre too.", "Densities of states are of both spins, and are converged to about 5%, except beside narrow peaks and in dips. Those at the Fermi level are averaged over about 0.1 eV, so beside a steep edge they take in its tail.", "The rest of the states lies in shells that aren't named, such as most elements' outer s, or in no orbital, as between the atoms. Most metals' empty p shells aren't projected on, so their neighbours' counts and shares take in part of that weight.", "The empty d shell of Ca is projected on for the shares, and not for the counts.", "The d shell of Ca is wide enough to take in part of the neighbours' states, so its weight at the Fermi level can be too high."], "caution": "The crystal's structure or ground state is in some doubt; see the notes after the results.", "values": {"filled_shells": {"Rh 4d": {"electrons_per_atom": 8.5, "centre_eV": -2.49, "lower_mark_eV": -4.5, "upper_mark_eV": -0.9}, "As 4s": {"electrons_per_atom": 1.7, "centre_eV": -11.33, "lower_mark_eV": -12.4, "upper_mark_eV": -7.8}, "As 4p": {"electrons_per_atom": 4.1, "centre_eV": -3.4, "lower_mark_eV": -5.2, "upper_mark_eV": -0.8}}, "states_at_the_fermi_level_per_eV_per_atom": 0.47, "mean_states_per_eV_per_atom_in_ranges_from_the_fermi_level": {"−1.5 to 0 eV": 0.65, "−0.3 to 0 eV": 0.44, "0 to 0.3 eV": 0.49, "0 to 1.5 eV": 0.37}, "shares_at_the_fermi_level_percent": {"Rh 4d": 40, "As 4p": 31, "Ca 3d": 20, "As 4s": 2, "the rest": 7}, "states_at_the_fermi_level_per_eV_per_atom_of_its_element": {"Ca 3d": 0.26, "Rh 4d": 0.76, "As 4s": 0.024, "As 4p": 0.39}}, "structure": {"cell": {"a": 4.298, "b": 10.694, "c": 14.224}, "sites": [["Ca", "4c", 0, 0.138, 0.25], ["Ca", "8f", 0, 0.4168, 0.1108], ["Rh", "8f", 0, 0.2944, 0.5952], ["As", "4c", 0, 0.8334, 0.25], ["As", "8f", 0, 0.1276, 0.0371]], "relaxed_in": "r²SCAN", "starting_structure": "a calculated one from the Alexandria database"}, "ground_state": {"method": "r²SCAN", "program": "our DFT code", "energy_above_hull_meV_per_atom": 75, "magnetic_order": "none"}, "notes_on_the_results": {"notes": ["Within 1.5 eV of the Fermi level the density of states, per eV and atom and averaged over about 0.1 eV, is highest (1.00) at −1.40 eV. It stays above half of that from −2.78 to −0.28 eV, which reaches beyond those 1.5 eV. Within 1.5 eV of the Fermi level it is lowest (0.25) at +1.15 eV.", "The remaining notes are on the crystal's structure and ground state.", "Started from a learned potential's guess instead, DFT relaxes the crystal into another form, with space group Cmcm and 20.59 Å³ per atom, which is 10 meV per atom lower, and which the energy above the hull doesn't count."]}, "run_times": {"this_property": ["Our DFT code, r²SCAN single point with density of states, 2 runs (16 atoms, 243 k-points, 1,445-point k-mesh for the density of states): 38 s to 2.2 min each on 16 vCPUs.", "Of these, the runs added for the analysis of the shells (methods run: r²SCAN) used 10 vCPU-minutes.", "Of these, the runs added for the analysis of the Fermi level (methods run: r²SCAN) used 35 vCPU-minutes.", "A calculation may also rest on runs that weren't added for it."]}}